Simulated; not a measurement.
{"formula": "NaTlTe2", "space_group": "P-6m2", "property": "Bader charges", "method": {"name": "r²SCAN+rVV10, with Bader's analysis of the density", "program": "our DFT code", "known_error": "In our tests on over 100 crystals, our DFT code's and VASP's mean charges of an element differed by 0.01 e in the median, and by about 0.3 e at most, in perchlorates, where our DFT code's match a calculation with all the electrons."}, "notes": ["A Bader charge is not an oxidation state: in a salt it's usually smaller, and in an alloy it also counts how the atoms share the space.", "Our own script averages the atoms' charges, and gives any maximum of the density on a bond between two like atoms of a non-metal or metalloid to those atoms.", "Electrons between the atoms, as in an electride, count as an atom's unless the density has a maximum there.", "The values leave out spin–orbit coupling."], "caution": "The crystal's structure or ground state is in some doubt; see the notes after the results.", "values": {"mean_charges_e": {"Na": 0.85, "Tl": 0.44, "Te": -0.64}, "mean_basin_volumes_Å3": {"Na": 10.5, "Tl": 34.0, "Te": 47.7}}, "structure": {"cell": {"a": 4.962, "c": 6.57}, "sites": [["Na", "1a", 0, 0, 0], ["Tl", "1d", "1/3", "2/3", 0.5], ["Te", "2i", "2/3", "1/3", 0.2181]], "relaxed_in": "r²SCAN+rVV10", "starting_structure": "a calculated one, made by putting other elements into a structure from the Materials Project or the Crystallography Open Database and relaxing it with the learned potential PET-OMat"}, "ground_state": {"method": "r²SCAN+rVV10", "program": "our DFT code", "energy_above_hull_meV_per_atom": 57, "magnetic_order": "none"}, "notes_on_the_results": {"notes": ["The remaining notes are on the crystal's structure and ground state.", "The ground state's bands, in r²SCAN+rVV10, touch or overlap only slightly, and that functional can close a real gap.", "Spin–orbit coupling takes the ground state's density of states at the Fermi level from 0.01 to 0.04 per eV per atom."]}, "run_times": {"this_property": ["Our DFT code, r²SCAN+rVV10 single point with Bader charges (4 atoms, 384 k-points): 16 s on 4 vCPUs (Intel Xeon)."]}}